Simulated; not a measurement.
{"formula": "Sm3RuO7", "space_group": "Amm2", "property": "effective masses", "method": {"name": "r²SCAN without spin–orbit coupling or phonons, as the bare bands' conductivity masses, averaged over each edge's carriers at 300 K", "program": "Our DFT code and BoltzTraP2 26.3.1", "known_error": "We have no test on magnets or on bands as narrow as its electrons' and holes', whose masses depend strongly on the functional, and whose real carriers often hop as small polarons."}, "notes": ["A carrier's mass is the harmonic mean over directions.", "The distance to the next band is the least at one k-point, among the states within 0.1 eV of the edge.", "The masses are averaged over magnetic domains.", "Real 4f levels, which are left out, can lie within the gap, and then take the place of a band edge.", "The moments are held in their order, which a real crystal may have lost at 300 K. Another order, even of nearly the same energy, can halve or double a heavy mass.", "Values are capped at 50 mₑ. A heavier mass is only rough, and the interpolation's noise can make it far too light.", "The remaining notes are on the crystal's structure and ground state.", "Sm is calculated as trivalent, with its 4f electrons held in the core, so their moment and levels are left out. Its PAW file is pslibrary's, regenerated with an added f projector that was set by agreement with VASP.", "Sm's empty 4f level may really lie below the conduction band, and narrow the gap.", "r²SCAN can choose the wrong magnetic order, or give one to a crystal that really has none."], "caution": "Some of these results are doubtful; see the notes after them.", "structure": {"cell": {"a": 7.431, "b": 10.722, "c": 7.449}, "sites": [["Sm", "4c", 0.2475, 0, 0], ["Sm", "4d", 0, 0.2196, 0.3357], ["Sm", "4e", 0.5, 0.2268, 0.7306], ["Ru", "4c", 0.2515, 0, 0.537], ["O", "2a", 0, 0, 0.4583], ["O", "2b", 0.5, 0, 0.6264], ["O", "4d", 0, 0.1336, 0.0583], ["O", "4e", 0.5, 0.1312, 0.0069], ["O", "8f", 0.2117, 0.126, 0.7279], ["O", "8f", 0.2927, 0.1287, 0.3638]], "relaxed_in": "r²SCAN", "starting_structure": "a measured one from the Crystallography Open Database"}, "values": {"electron_mass_mₑ": 3.2, "electron_masses_by_direction_mₑ": {"along a": 1.5, "along b": 6.0, "along c": 12}, "electron_density_of_states_mass_mₑ": 4.3, "effective_density_of_conduction_states_at_300_K_per_cm3": 2.3e+20, "distance_to_the_next_conduction_band_of_its_spin_eV": 0.0, "hole_mass_mₑ": 12, "hole_masses_by_direction_mₑ": {"along b": 7.1, "along c": 11, "along a": "over 50"}, "hole_density_of_states_mass_mₑ": 9.5, "effective_density_of_valence_states_at_300_K_per_cm3": 7.4e+20, "distance_to_the_next_valence_band_of_its_spin_eV": 0.0}, "ground_state": {"method": "r²SCAN", "program": "our DFT code", "energy_above_hull_meV_per_atom": 0, "magnetic_order_without_4f_moments": "antiferromagnetic"}, "notes_on_the_results": {"notes": ["Holes: 7.07 mₑ along b, 10.7 along c and 53 along a, with a harmonic mean of 11.8. Their density-of-states mass, with all bands and valleys, is 9.50 mₑ. At the edge's own wavevector, the next band of its spin lies 0.09 eV lower. Among the states within 0.1 eV of the edge, that vertical distance falls to zero.", "The gap of these bands, 1.26 eV, is well under HSE06's, 2.53, so their edges may be other states than the real ones, or have other shapes.", "The magnetic cell is twice as large as the crystal's primitive cell. That folds the bands, so the next band can be the same one, brought from another wavevector.", "The remaining notes are on the crystal's structure and ground state.", "The crystal's relaxation began in space group Cmcm with 22 atoms in the primitive cell, and didn't keep that symmetry.", "The pattern of the opposed spins is in doubt, since the order that was lowest in rougher runs seems to lack a change of structure by which the ground state gained. In rougher runs, whose k-points may differ, another magnetic order has nearly the lowest one's energy, and a gap in r²SCAN that is about 0.3 eV narrower.", "Without a U, the gap in r²SCAN of a compound with moments on an open d shell can be several times too narrow.", "The ground state leaves out spin–orbit coupling, which is strong on Ru, and can change or remove the moments, and with them the order and any gap."]}, "run_times": {"this_property": ["Our DFT code, r²SCAN single point with band energies, 8 runs (44 atoms, 96 k-points, spin-polarised): from 99 s (bands at 1 k-point) to 8.1 min (bands at 237 k-points) on 16 vCPUs (AMD EPYC), summing to 43 min.", "BoltzTraP2, band interpolation and Boltzmann transport (44 atoms, 24 bands, 488 irreducible k-points): 7 s on 4 vCPUs (Intel Xeon).", "Together these used 12 vCPU-hours."]}}